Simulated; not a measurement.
{"formula": "Ca5Au4Bi", "space_group": "P4/mmm", "property": "optical response and colour of a metal", "method": {"name": "r²SCAN", "program": "dft", "known_error": "In our tests on 21 metals, its reflectance near 633 nm missed the measured one by 4 percentage points in the median, but by 19 to 28 in copper, TiN and AuAl₂, and in an earlier test by 38 in VN."}, "notes": ["The spectrum is that of independent particles, without local fields or spin–orbit coupling. The free electrons' damping isn't calculated, but taken as 0.1 eV. The transitions between bands are smeared by 0.1 eV, and their lifetimes, which would smooth peaks and dips, are left out.", "A reflectance is a flat surface's at normal incidence, and the colour is that of its mirror reflection in daylight. They and ε are means over polarisations. The film is free-standing and has that mean ε, and the sunlight is AM1.5G. The sphere is far smaller than the wavelength, and a value for a range is a mean over photon energy. The dip is the lowest clear local minimum from 390 to 750 nm, and its place is only rough.", "r²SCAN puts the filled d bands of Au too high, so any transitions from them begin too low, in a true metal by some tenths of an eV.", "The lowest plasmon is taken as the first energy at which ε₁ rises through zero with an ε₂ under 2, or under 5 if that zero is sharp. The strongest peak of energy loss can lie far higher. Over 8 eV ε₁ often grazes zero, so the plasmon can be many eV wide, and another zero could have counted. Its energy hasn't been tested against measurement."], "values": {"unscreened_plasma_energy_of_free_electrons_eV": 5.84, "least_unscreened_plasma_energy_over_polarisations_eV": 3.64, "polarisation_of_plasmon_and_onset": "across c", "lowest_plasmon_eV": 10.83, "interband_onset_eV": null, "reflectance_percent": {"450 nm": 41, "550 nm": 64, "633 nm": 73, "650 nm": 73}, "permittivity_at_633_nm": {"ε1": -6.3, "ε2": 7.0}, "dip_in_reflectance": {"wavelength_nm": 420, "reflectance_percent": 35}, "interband_ε2": {"0.5 eV": 60, "0.75 eV": 19, "1 eV": 8.0, "1.25 eV": 6.4, "1.5 eV": 6.6, "2 eV": 6.5, "3 eV": 5.8, "5 eV": 5.2}, "plasmonic_quality_−ε1/ε2_at_633_nm": 0.9, "colour_CIELAB": {"L*": 83, "a*": 3, "b*": 23, "C*": 23}, "sunlight_absorbed_by_an_opaque_piece_percent": 30, "daylight_through_a_10_nm_film_percent": 50, "width_of_hyperbolic_range_eV": 0.0, "absorption_of_a_small_sphere_in_water_um2_per_um3": {"400 to 700 nm": 40, "700 to 1350 nm": 4.7}, "mean_interband_ε2_from_800_to_2500_nm": 16}, "structure": {"cell": {"a": 3.664, "c": 18.492}, "sites": [["Ca", "1a", 0, 0, 0], ["Ca", "2g", 0, 0, 0.1915], ["Ca", "2g", 0, 0, 0.3819], ["Au", "2h", 0.5, 0.5, 0.0946], ["Au", "2h", 0.5, 0.5, 0.2861], ["Bi", "1d", 0.5, 0.5, 0.5]], "relaxed_in": "r²SCAN", "starting_structure": "a calculated one from the Alexandria database"}, "ground_state": {"method": "r²SCAN", "program": "dft", "energy_above_hull_meV_per_atom": 81, "magnetic_order": "none"}, "notes_on_the_results": {"notes": ["The free electrons' plasma energy is 5.84 eV (6.7 across c and 3.6 along c). The plasmon is given for light polarised across c, where the crystal conducts best. That polarisation's ε₁ first rises through zero at 3.52 eV, but with an ε₂ of 4.3 that is too damped to count as a plasmon. With such a loss a zero counts only if its width is under a fifth of its energy, and this one's width is 1.88 eV. The lowest zero that is sharp, or has little loss, is the plasmon at 10.83 eV. By axis, the lowest plasmons are: none under 8 eV (a zero at 3.52 eV is too damped) across c and 2.84 eV (a zero at 0.39 eV is too damped) along c.", "Up to 8 eV, the mean ε₂ of the transitions between bands has local peaks of 7.6 at 3.3 eV and 5.3 at 5.0 eV. For light polarised across c, the ε₂ of the transitions between bands is already over 1 at 0.3 eV, the lowest energy that is looked at, so no onset is given. A clear window, in which it stays under 1 just above the plasmon, is looked for only where the plasmon lies under 5 eV.", "At 633 nm, by axis, ε is −9.3 + 2.9i across c and −0.16 + 15i along c. Depending on the polarisation, it reflects 84% across c and 49% along c, a contrast of 35 points.", "Between 0.5 and 5 eV, a small sphere of it in water absorbs with its most prominent peak at 2.31 eV, where its cross-section for each volume is 72 μm² per μm³ and ε is −3.6 + 2.5i for the polarisation that absorbs most. The sphere's plasmon needs ε₁ near −3.5 and a small ε₂.", "From 4.96 eV to 6.03 eV, ε₁ is negative for one polarisation and positive for another, and that is the widest of several such stretches. But to count as hyperbolic it has to be larger in size than ε₂ in both, and no such range is 0.05 eV wide. Within that stretch it comes nearest at 5.14 eV, where ε is −0.39 + 5.0i across c and 0.39 + 5.2i along c."]}, "run_times": {"this_property": ["r²SCAN single point with independent-particle optics (10 atoms, 288 k-points, 169 bands, k·p interpolation between the k-points): 2.4 min on 4 vCPUs (AMD EPYC)."]}}